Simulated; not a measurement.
{"formula": "Pd4Pt4Sb", "space_group": "I4/mmm", "property": "orbital make-up of the electronic states", "method": {"name": "r²SCAN, with Löwdin's projections of the states", "program": "our DFT code", "known_error": "In our tests on 61 crystals, our DFT code and VASP agreed within 0.05 eV on a centre and 1 point on a share nine times in ten, but another choice of orbitals often changes a share by 10 to 60% of itself, and typically moves a centre by 0.1 eV, or by 0.3 for an early metal's d and 0.7 for a metal's p."}, "notes": ["Our DFT code projects the states on free atoms' orbitals, made orthogonal by Löwdin's method, and our own script averages over energy, so counts and shares are approximate.", "A shell's centre is the mean energy of the middle 80% of its filled states, over all its element's atoms, and its marks are the means around their 10% and 90% points. Its count includes its share of the bonds, so a formally empty shell has one too.", "Energies are from the Fermi level, and states are counted down to −12 eV, or −17 for Sb 5s and Sb 5p. A shell may have gaps between its marks, so its centre is a mean and needn't be a level. Weight in a distant band can pull a mark far out, and the centre too.", "Densities of states are of both spins, and are converged to about 5%, except beside narrow peaks and in dips. Those at the Fermi level are averaged over about 0.1 eV, so beside a steep edge they take in its tail.", "The rest of the states lies in shells that aren't named, such as most elements' outer s, or in no orbital, as between the atoms. Most metals' empty p shells aren't projected on, so their neighbours' counts and shares take in part of that weight.", "These states are calculated without spin–orbit coupling, which would split Pt 5d and Sb 5p."], "values": {"filled_shells": {"Pd 4d": {"electrons_per_atom": 9.3, "centre_eV": -2.84, "lower_mark_eV": -5.2, "upper_mark_eV": -0.8}, "Pt 5d": {"electrons_per_atom": 9.0, "centre_eV": -3.11, "lower_mark_eV": -5.5, "upper_mark_eV": -0.7}, "Sb 5s": {"electrons_per_atom": 1.5, "centre_eV": -10.44, "lower_mark_eV": -11.7, "upper_mark_eV": -2.4}, "Sb 5p": {"electrons_per_atom": 3.0, "centre_eV": -5.27, "lower_mark_eV": -6.9, "upper_mark_eV": -1.9}}, "states_at_the_fermi_level_per_eV_per_atom": 0.9, "mean_states_per_eV_per_atom_in_ranges_from_the_fermi_level": {"−1.5 to 0 eV": 1.39, "−0.3 to 0 eV": 1.08, "0 to 0.3 eV": 0.72, "0 to 1.5 eV": 0.44}, "shares_at_the_fermi_level_percent": {"Pt 5d": 52, "Pd 4d": 38, "Sb 5p": 2, "Sb 5s": 1, "the rest": 6}, "states_at_the_fermi_level_per_eV_per_atom_of_its_element": {"Pd 4d": 0.77, "Pt 5d": 1.06, "Sb 5s": 0.11, "Sb 5p": 0.16}}, "structure": {"cell": {"a": 8.358, "c": 4.001}, "sites": [["Pd", "8h", 0.3339, 0.3339, 0], ["Pt", "8i", 0.334, 0, 0], ["Sb", "2a", 0, 0, 0]], "relaxed_in": "r²SCAN", "starting_structure": "a calculated one from the Alexandria database"}, "ground_state": {"method": "r²SCAN", "program": "our DFT code", "energy_above_hull_meV_per_atom": 6, "magnetic_order": "none"}, "notes_on_the_results": {"notes": ["Within 1.5 eV of the Fermi level the density of states, per eV and atom and averaged over about 0.1 eV, is highest (1.98) at −1.00 eV. Within 1.5 eV of the Fermi level it is lowest (0.31) at +0.90 eV."]}, "run_times": {"this_property": ["Our DFT code, r²SCAN single point with density of states (9 atoms, 10×10×10 k-mesh, 18×18×18 k-mesh for the density of states): 38 s on 16 vCPUs (AMD EPYC)."]}}